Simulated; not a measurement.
{"formula": "LiCu3ZrS4", "space_group": "P-43m", "property": "relaxed structure and formation energy", "method": {"name": "r²SCAN", "program": "dft", "known_error": "On compounds other than oxides and halides in our tests, it missed measured formation enthalpies by 0.06 eV per atom and volumes by 1.6% on average. Its competing phases and elements may have used any of our builds. Put on one zero, their energies agreed within 0.13 meV per atom in nine of ten, but about one magnetic run in fifty ended in another state."}, "notes": ["A learned potential took the relaxation's first steps, and DFT finished it. No distortion of lower symmetry was looked for, except any that an order of spins or orbitals brings, so the crystal may be unstable against one.", "The hull is built from a list of measured and predicted phases of these elements, in the same method. Most of those were relaxed by a learned potential and then loosely by DFT, which in a few left the potential's cell as it was.", "In our tests the cohesive energies of 22 transition metals missed by 0.4 eV per atom on average, and a compound carries its elements' errors in proportion.", "The formation energy is relative to bcc Li, fcc Cu, ω-Zr (lower in r²SCAN than its usual form) and orthorhombic S₈.", "Our list of phases has no other structure of this formula, so none was compared.", "r²SCAN puts Cu's and Ag's filled d levels too high, so such a compound's gap is typically 0.6 to 1.1 eV too narrow, and can close."], "values": {"formation_energy_eV_per_atom": -0.939, "energy_above_hull_meV_per_atom": 66, "cohesive_energy_eV_per_atom": 4.36, "band_gap_eV": 2.22, "gap_is_direct": true, "least_direct_gap_eV": 2.22, "density_g_per_cm3": 3.96, "volume_Å3_per_atom": 19.45, "magnetic_order": "none", "dimensions_of_bonding": 3, "is_polar": false, "nearest_neighbours_Å": {"Zr–S": 2.39, "Cu–S": 2.41, "Li–S": 2.45}, "neighbours": {"Li": "4 S at 2.45 Å [LiS₄ tetrahedron]", "Cu": "4 S at 2.41 Å and 2 Zr at 2.80 Å [CuS₄ tetrahedron]", "Zr": "4 S at 2.39 Å and 6 Cu at 2.80 Å [ZrS₄ tetrahedron]", "S": "1 Zr at 2.39 Å, 3 Cu at 2.41 Å and 1 Li at 2.45 Å"}, "shortest_distances_of_other_pairs_Å": {"Li–Cu": 3.96, "Cu–Cu": 3.96}, "lowest_mixture_of_other_formulas": [{"formula": "LiCuZrS3", "space_group": "P2_1/m", "share_of_atoms": 0.667, "formation_energy_eV_per_atom": -1.397, "structure_is_from": "our own calculations"}, {"formula": "Cu3S2", "space_group": "P-42_1m", "share_of_atoms": 0.278, "formation_energy_eV_per_atom": -0.267, "structure_is_by_analogy": true}, {"formula": "Cu", "share_of_atoms": 0.056}], "energy_above_that_mixture_meV_per_atom": 66}, "structure": {"cell": {"a": 5.594}, "sites": [["Li", "1a", 0, 0, 0], ["Cu", "3c", 0, 0.5, 0.5], ["Zr", "1b", 0.5, 0.5, 0.5], ["S", "4e", 0.253, 0.253, 0.253]], "relaxed_in": "r²SCAN", "before_relaxation": {"source": "a calculated one from the Open Quantum Materials Database", "space_group": "P-43m", "cell": {"a": 5.601}, "sites": [["Li", "1a", 0, 0, 0], ["Cu", "3c", 0, 0.5, 0.5], ["Zr", "1b", 0.5, 0.5, 0.5], ["S", "4e", 0.2516, 0.2516, 0.2516]]}}, "notes_on_the_results": {"notes": ["Through its 4 S, Li shares corners with 12 Cu and 4 Zr. Through its 4 S, Cu shares edges with 2 Zr, and corners with 4 Li and 8 Cu (Cu–S–Cu 110°). Through its 4 S, Zr shares edges with 6 Cu, and corners with 4 Li.", "No moments survive from a start with parallel spins.", "The band gap is direct, at Γ. The valence bands are as high at R, to within 0.01 eV."]}, "run_times": {"relaxation_and_ground_state": ["The learned potential PET-MAD, first guess at the structure, which DFT may not use (9 atoms): 9 s on 4 vCPUs (Intel Xeon).", "r²SCAN single point, 2 runs (9 atoms): 8 s (256 k-points) and 14 s (54 k-points, spin-polarised) on 4 vCPUs (Intel Xeon).", "r²SCAN relaxation (9 atoms, 54 k-points, 5 steps): 16 s on 4 vCPUs (Intel Xeon).", "r²SCAN single point with band energies, 2 runs (9 atoms, 54 k-points): 7 s (bands at 22 k-points) and 8 s (bands at 36 k-points) on 4 vCPUs (Intel Xeon).", "Together these used 4.1 vCPU-minutes."]}}